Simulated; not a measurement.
{"formula": "K5AgO2Cl2", "space_group": "Cmmm", "property": "relaxed structure and formation energy", "method": {"name": "r²SCAN+rVV10", "program": "dft"}, "notes": ["A learned potential took the relaxation's first steps, and DFT finished it. No distortion of lower symmetry was looked for, except any that an order of spins or orbitals brings, so the crystal may be unstable against one.", "The hull is built from a list of measured and predicted phases of these elements, in the same method. Most of those were relaxed by a learned potential and then loosely by DFT, which in a few left the potential's cell as it was.", "In our tests the cohesive energies of 22 transition metals missed by 0.4 eV per atom on average, and a compound carries its elements' errors in proportion.", "A label such as K1 counts that element's sites, in the structure's order.", "The formation energy is relative to bcc K, fcc Ag, O₂ molecules and Cl₂ molecules.", "Our list of phases has no other structure of this formula, so none was compared.", "r²SCAN+rVV10 puts Cu's and Ag's filled d levels too high, so such a compound's gap is typically 0.8 to 1.5 eV too narrow, and can close."], "structure": {"cell": {"a": 9.004, "b": 10.494, "c": 5.209}, "sites": [["K", "2a", 0, 0, 0], ["K", "4e", 0.25, 0.25, 0], ["K", "4h", 0.28, 0, 0.5], ["Ag", "2b", 0.5, 0, 0], ["O", "4g", 0.2763, 0, 0], ["Cl", "4j", 0, 0.2011, 0.5]], "relaxed_in": "r²SCAN+rVV10", "before_relaxation": {"source": "a calculated one, made by putting other elements into a structure from the Materials Project or the Crystallography Open Database and relaxing it with the learned potential PET-OMat", "space_group": "Cmmm", "cell": {"a": 9.164, "b": 10.886, "c": 5.344}, "sites": [["K", "2a", 0, 0, 0], ["K", "4e", 0.25, 0.25, 0], ["K", "4h", 0.2776, 0, 0.5], ["Ag", "2b", 0.5, 0, 0], ["O", "4g", 0.2778, 0, 0], ["Cl", "4j", 0, 0.1952, 0.5]]}}, "values": {"formation_energy_eV_per_atom": -1.569, "energy_above_hull_meV_per_atom": 5, "cohesive_energy_eV_per_atom": 3.18, "band_gap_eV": 2.34, "gap_is_direct": false, "least_direct_gap_eV": 2.45, "density_g_per_cm3": 2.74, "volume_Å3_per_atom": 24.61, "magnetic_order": "none", "dimensions_of_bonding": 3, "is_polar": false, "nearest_neighbours_Å": {"Ag–O": 2.01, "K–O": 2.49, "K–Cl": 3.29}, "neighbours": {"K1": "2 O at 2.49 Å (180° apart) and 4 Cl at 3.35 Å [KO₂Cl₄ octahedron, uneven bonds, angles 78 to 102°]", "K2": "2 O at 2.63 Å (180° apart), 2 K at 3.46 Å, 2 Ag at 3.46 Å and 4 Cl at 3.48 Å [KO₂Cl₄ octahedron, angles 83 to 97°]", "K3": "2 O at 2.60 Å (179° apart), 2 Ag at 3.27 Å, 4 Cl (2 at 3.29 and 2 at 3.71 Å) and 6 K (2 at 3.62 and 4 at 3.71 Å) [KO₂Cl₄ octahedron, uneven bonds, angles 80 to 115°]", "Ag": "2 O at 2.01 Å (180° apart)", "O": "1 Ag at 2.01 Å and 5 K (1 at 2.49, 2 at 2.60 and 2 at 2.63 Å)", "Cl": "10 K at 3.29 to 3.71 Å"}, "lowest_mixture_of_other_formulas": [{"formula": "K3AgO2", "space_group": "P2_12_12_1", "share_of_atoms": 0.6, "formation_energy_eV_per_atom": -1.097, "structure_is_from": "the Materials Project"}, {"formula": "KCl", "space_group": "Fm-3m", "share_of_atoms": 0.4, "formation_energy_eV_per_atom": -2.288, "structure_is_from": "the Materials Project"}], "energy_above_that_mixture_meV_per_atom": 5}, "notes_on_the_results": {"notes": ["No moments survive from a start with parallel spins.", "The band gap is indirect, from a point near k = (0.53, 0.13, 0) to Γ. The least direct gap lies at Γ. Here k is in the reciprocal axes of the conventional cell."], "on_the_method": {"known_error": "On compounds with a large volume per atom in our tests, it missed measured formation enthalpies by 0.06 eV per atom and volumes by 1.7% on average. Its competing phases and elements may have used any of our builds. Put on one zero, their energies agreed within 0.13 meV per atom in nine of ten, but about one magnetic run in fifty ended in another state."}}, "run_times": {"relaxation_and_ground_state": ["The learned potential PET-MAD, first guess at the structure, which DFT may not use (10 atoms): 15 s on 4 vCPUs (AMD EPYC).", "r²SCAN+rVV10 single point, 2 runs (10 atoms): 12 s (144 k-points) and 15 s (48 k-points, spin-polarised) on 4 vCPUs.", "r²SCAN+rVV10 relaxation (10 atoms, 48 k-points, 5 steps): 24 s on 4 vCPUs (AMD EPYC).", "r²SCAN+rVV10 single point with band energies (10 atoms, 48 k-points, bands at 68 k-points): 4 s on 16 vCPUs (AMD EPYC).", "r²SCAN+rVV10 single point with band energies (10 atoms, 48 k-points, bands at 20 k-points): 12 s on 4 vCPUs (Intel Xeon).", "Together these used 6.3 vCPU-minutes."]}}